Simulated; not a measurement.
{"formula": "MgGa2SiAs4", "space_group": "I-42m", "property": "point defect", "of": {"defect": "Si vacancy"}, "method": {"name": "r²SCAN supercell at one k-point, searched from several starting structures in PBEsol, corrected for its size, and set against HSE06's band edges", "program": "VASP 6.6.1, with our DFT code for the band edges and the permittivity, and pydefect 0.10.1 for the correction", "known_error": "This sort of defect wasn't checked systematically, but donors' levels deeper than 0.1 eV were 0.4 eV from measured ones on average, and anion vacancies' 0.6 eV; formation energies were 0.5 eV off for Schottky and Frenkel pairs, nearly all in halides, and a like calculation of neutral oxygen vacancies was 0.8 eV off."}, "notes": ["The remaining notes are on the crystal's structure and ground state.", "The gap in r²SCAN is typically 20 to 30% too narrow, by our tests."], "caution": "Some of these results are doubtful; see the notes after them.", "structure": {"cell": {"a": 5.769, "c": 11.111}, "sites": [["Mg", "2a", 0, 0, 0], ["Ga", "4d", 0, 0.5, 0.25], ["Si", "2b", 0, 0, 0.5], ["As", "8i", 0.2341, 0.2341, 0.3751]], "relaxed_in": "r²SCAN", "starting_structure": "a calculated one from the Alexandria database"}, "values": {"host_band_gap_eV": 1.55, "stable_charges": [2, 0, -1, -2], "further_charges_may_be_stable": true, "transition_levels": [{"charges": "+2/0", "above_valence_band_eV": 0.56, "below_conduction_band_eV": 0.99}, {"charges": "0/-1", "above_valence_band_eV": 1.07, "below_conduction_band_eV": 0.48}, {"charges": "-1/-2", "above_valence_band_eV": 1.16, "below_conduction_band_eV": 0.39}], "formation_energy_with_fermi_level_at_valence_band_top_eV": {"+2": 1.3, "+1": 1.96, "0": 2.42, "-1": 3.49, "-2": 4.66, "-3": 6.24, "-4": 8.19}, "formation_energy_with_fermi_level_in_mid_gap_eV": 2.42, "growth_for_these_energies": {"favours_the_defect": "most", "chemical_potentials_from_elements_at_0_K_eV": {"Si": -0.28}, "in_equilibrium_with": ["the phases into which the crystal would decompose, in its place", "solid MgSiAs₂ from the Materials Project", "solid Mg₃As₂ from the Materials Project", "solid MgAs₄ from the Materials Project"]}, "opposite_growth": {"chemical_potentials_from_elements_at_0_K_eV": {"Si": 0.0}, "in_equilibrium_with": ["the phases into which the crystal would decompose, in its place", "elemental Si"], "adds_to_formation_energy_eV": 0.28}, "unpaired_electrons": {"+2": 0, "0": 0, "-1": 1, "-2": null}, "capture_of_a_carrier": {"charge_before": 2, "captures": "electron", "zero_phonon_line_eV": 0.9, "relaxation_energy_eV": 0.37, "mean_phonon_energy_meV": 14, "huang_rhys_factor": 27.6, "classical_barrier_to_nonradiative_capture_eV": 0.18, "emission_peak_if_radiative_eV": 0.52, "emission_width_at_300_K_eV": 0.33}}, "ground_state": {"method": "r²SCAN", "program": "our DFT code", "energy_above_hull_meV_per_atom": 14, "magnetic_order": "none"}, "notes_on_the_results": {"notes": ["Charges from +2 to −4 were calculated, in a supercell of 48 atoms whose images lie 10.7 Å apart. There, at one mean-value k-point, away from Γ, VASP relaxed 40 defect structures with PBEsol, and then, with r²SCAN, the best at each charge that the defect held. A relaxation stops, often at its first step in the second functional, once it is predicted to gain under 4 meV more in the first or 8 meV in the second, and that gain is counted. One that runs out of steps may have up to 50 meV left. The size correction (after Kumagai and Oba) uses a static permittivity of 12.5.", "Aligned by the mean electrostatic potential, HSE06's valence-band top lies 0.19 eV below r²SCAN's, and its conduction-band bottom 0.19 eV above r²SCAN's, whose gap is 1.18 eV with the supercell's settings. Unless it is said below, a deep level stays put while those edges move, so its depth changes by that edge's shift.", "The level (+2/0) takes more than one electron at once, but there the charge +1 lies 0.09 eV higher, so near that a negative U isn't shown.", "At a charge of −2, with two unpaired electrons and 70% of the atoms' spin on four As, its 4 nearest As (at first 2.36 Å away) move about 0.2 Å inwards. At a charge of −1, with one unpaired electron and 68% of the atoms' spin on two As, its 4 nearest As (at first 2.36 Å away) move about 0.3 Å inwards, and two As have formed a bond of 2.71 Å. At a charge of 0, one As atom nearby moves 2.2 Å, into the empty site, and then has 3 As at 2.43 to 2.51 Å. At a charge of +2, one As atom nearby moves 2.1 Å, into the empty site, and then has 3 As at 2.44 to 2.48 Å.", "These energies put the crystal 14 meV per atom above its competing phases of other formulas, which is within the functional's error, so it is taken as level with them, which narrows the chemical potentials' range or fixes them.", "At a charge of +2 the defect can capture an electron from the conduction-band bottom, which frees 0.90 eV. The atoms then move, by 5.7 amu^½ Å in mass-weighted distance, and give 0.37 eV to phonons, so the emission peaks at 0.52 eV. By the forces that set off that motion, the phonons' mean energy is 14 meV, and so the Huang–Rhys factor is 28. That makes the band 0.17 eV wide at half its height in the cold, and 0.33 eV at 300 K. The two states' parabolas cross 0.18 eV up, which is the classical barrier to capture without light. Any error in HSE06's gap passes into these energies. This capture is at the level (+2/+1), 0.65 eV above the valence-band top and 0.90 eV below the conduction-band bottom. That isn't among the levels above, since the state at a charge of +1 misses being stable by 0.09 eV where it comes nearest. In that state, with one unpaired electron and 42% of the atoms' spin on one Ga and one As, one As atom nearby moves 2.1 Å, into the empty site, and then has 3 As at 2.44 to 2.50 Å. Stiff modes rule the phonons' mean energy, so the Huang–Rhys factor is a lower bound. In our tests in GaN, this method's emission peaks were 0.15 to 0.9 eV too low.", "At a charge of −2 or above, the vacancy's holes can bond the anions around it in many ways. So further starting structures brought those anions together, or moved one towards the empty site. The most promising new structures, if any, were also relaxed in r²SCAN, and count where it finds them clearly lower. A still lower one isn't ruled out. The spin isn't settled, since with no unpaired electrons the charge of −2 lies only about 0.14 eV higher than with two.", "The size correction reaches 3.1 eV, so the energy at a charge of −3 and −4 is less sure. The charge −1 is stable by only 0.05 eV, which is within this method's error, so it may not be stable at all. Each charge's spin was chosen at a k-point that splits degenerate levels, and in PBEsol unless another came close there, so a higher one may be the true one. At a charge of 0 and +2 it has in effect become As on Si's site beside a vacancy of As. No barrier to that change was calculated, so a plain vacancy may persist, with other levels. Only the nearest neighbours are listed, so longer bonds may be left out."]}, "run_times": {"this_property": ["Our DFT code, r²SCAN single point (8 atoms, 75 k-points): 7 s on 4 vCPUs (AMD EPYC).", "Our DFT code, HSE06 single point with band energies (8 atoms, 75 k-points, bands at 2 k-points): 46 s on 16 vCPUs (AMD EPYC).", "Our DFT code, r²SCAN single point with band energies (8 atoms, 5×5×5 k-mesh, bands at 4 k-points): 8 s on 4 vCPUs (AMD EPYC).", "Our DFT code, r²SCAN DFPT Γ-point phonons, permittivity and Born charges with their ground state (8 atoms, 147 k-points, 8×8×8 k-mesh for the density and further k-points of its own for the field's response): 46 s on 16 vCPUs (AMD EPYC).", "pydefect, finite-size charge corrections, 42 runs: 1 to 3 s each on 4 vCPUs (AMD EPYC), summing to 91 s.", "Its runs, timed or not, include those on the perfect crystal, and any on an element, but not those behind its hull of competing phases."]}}